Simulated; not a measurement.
{"formula": "FeRhIrPd", "space_group": "P4mm", "property": "magnetic ground state among collinear orders", "method": {"name": "r²SCAN", "program": "dft", "known_error": "On metals of V to Ni other than oxides and halides in our tests, it told rightly whether a magnet has a net moment or is an antiferromagnet in 82 of 96, made strong magnets' net moments 14% too large on average, and gave moments to 13 of 22 that have no magnetic order. Its competing phases and elements may have used any of our builds. Put on one zero, their energies agreed within 0.13 meV per atom in nine of ten, but about one magnetic run in fifty ended in another state."}, "notes": ["The moments are spins alone, and a site's is that within a sphere whose radius is about 0.4 of its atom's shortest bond.", "The values with spin–orbit coupling rest on a further run, with no atom moved and the spins started along c. All the others leave it out.", "r²SCAN puts the magnetic metals Cr, Fe and Co too low in energy beside many of their compounds, so one that has been made can seem unstable, most of all where that element is among its competing phases.", "Plain r²SCAN's moments in the antiferromagnetic metals that we tested were about right where the measured ones are large, but 1 to 2 μB too high where those are about 2 μB or less. Plain r²SCAN also gives moments, small or large, to many metals that have no magnetic order."], "caution": "Some of these results are doubtful; see the notes after them.", "structure": {"cell": {"a": 2.73, "c": 7.434}, "sites": [["Fe", "1a", 0, 0, 0], ["Rh", "1a", 0, 0, 0.4847], ["Ir", "1b", 0.5, 0.5, 0.2321], ["Pd", "1b", 0.5, 0.5, 0.7544]], "relaxed_in": "r²SCAN", "starting_structure": "a calculated one from the Alexandria database"}, "values": {"magnetic_order": "antiferromagnetic", "kind_of_order_is_decided_in_this_method": true, "net_moment_μB_per_formula_unit": 0.0, "site_moments_μB": {"Fe": [3.23, -3.23], "Rh": [0.48, -0.48]}, "with_spin_orbit": {"sizes_of_spin_moments_μB": {"Fe": 3.22, "Rh": 0.45}}, "without_it_on_the_same_k_points": {"sizes_of_spin_moments_μB": {"Fe": 3.23, "Rh": 0.47}}, "list_of_orders": [{"order": "spins opposed in none of the Fe–Fe pairs at 2.71 Å and all at 7.57 Å", "energy_meV_per_magnetic_atom": -24}, {"order": "the ground state's order (spins opposed in all of the Fe–Fe pairs at 2.71 Å and none at 7.57 Å)", "energy_meV_per_magnetic_atom": -11.2}, {"order": "parallel spins", "energy_meV_per_magnetic_atom": 0}, {"order": "spins opposed in half of the Fe–Fe pairs at 2.71 Å and none at 7.57 Å", "energy_meV_per_magnetic_atom": 1.6}]}, "ground_state": {"method": "r²SCAN", "program": "dft", "energy_above_hull_meV_per_atom": 90}, "notes_on_the_results": {"notes": ["By their coarse meshes of k-points, the list's energies can be several meV off.", "Spins are opposed in all of the Fe–Fe pairs at 2.73 Å and in none at 3.86 Å. The spins form alternating (110) layers, 1.9 Å apart.", "This is the lowest state found from 11 collinear starts. The list's distances and energies, per Fe, are from rougher runs with fewer k-points, on the structure relaxed from parallel spins. With the two compared states relaxed and with the full k-points, this state lies 55 meV per Fe below parallel spins. The order that is lowest in the list ends 33 meV per Fe above this one. The list leaves out further states, from +23 up.", "This order ends lower than in the list, after a relaxation that strains the crystal by up to 1.8% and shifts atoms by up to 0.05 Å."]}}